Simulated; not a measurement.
{"formula": "TlYbS2", "space_group": "R-3m", "property": "band gap", "method": {"name": "HSE06, without phonons or spin–orbit coupling", "program": "dft", "known_error": "We have no test on such magnets, and in our tests on 44 magnetic insulators of 3d metals HSE06 missed the measured gap by 0.7 eV on average."}, "notes": ["Whether the gap is direct is judged in the zone of the magnetic cell, which is twice as large as the crystal's primitive cell and folds its bands.", "Spin–orbit coupling, which is left out, may narrow this gap.", "In our tests on 202 insulators with thallium, it took 0.15 eV off the gap in the median, and up to 1.0.", "HSE06 with spin–orbit coupling isn't set up here for magnets.", "The remaining notes are on the crystal's structure and ground state.", "r²SCAN binds trivalent Yb too weakly, by about 0.6 eV for each Yb atom beyond its usual error, and divalent YbCl₂ by 0.4, in our tests against measurement. It also puts Yb's filled 4f levels too high, which narrows the gap of a compound of divalent Yb or closes it.", "r²SCAN can choose the wrong magnetic order, or give one to a crystal that really has none."], "values": {"band_gap_eV": 1.11, "gap_type": "indirect", "least_direct_gap_eV": 1.4, "band_gap_with_spin_orbit_eV": null, "sizes_of_the_largest_moments_within_atomic_spheres_μB": {"Yb": 0.96}}, "structure": {"cell": {"a": 4.004, "c": 21.864}, "sites": [["Tl", "3a", 0, 0, 0], ["Yb", "3b", 0, 0, 0.5], ["S", "6c", 0, 0, 0.2325]], "relaxed_in": "r²SCAN", "starting_structure": "a calculated one from the Materials Project"}, "ground_state": {"method": "r²SCAN", "program": "dft", "energy_above_hull_meV_per_atom": 8, "band_gap_eV": 0.06, "band_gap_with_spin_orbit_eV": 0.0, "magnetic_order": "antiferromagnetic"}, "run_times": {"this_property": ["HSE06 single point with band energies, 2 runs (8 atoms, 36 k-points, spin-polarised): 4.5 min (bands at 5 k-points) and 7.5 min (bands at 7 k-points) on 16 vCPUs."]}}